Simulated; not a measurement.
{"formula": "Ag3ClF2", "space_group": "Pmmn", "property": "elastic stiffness", "method": {"name": "r²SCAN, from the stresses under small strains with the atoms relaxed, at 0 K", "program": "dft", "known_error": "In our tests of r²SCAN on semiconductors and insulators without moments, the bulk modulus was typically 6% from the measured one (167 crystals), and the shear modulus 4%, mostly too high (57)."}, "notes": ["The remaining notes are on the crystal's structure and ground state.", "r²SCAN puts Cu's and Ag's filled d levels too high, so such a compound's gap is typically 1 to 2 eV too narrow, and can close."], "caution": "Some of these results are doubtful; see the notes after them.", "structure": {"origin_choice": 2, "cell": {"a": 5.122, "b": 10.284, "c": 3.79}, "sites": [["Ag", "2a", 0.25, 0.25, 0.2231], ["Ag", "4e", 0.25, 0.5556, 0.2326], ["Cl", "2b", 0.25, 0.75, 0.7528], ["F", "4e", 0.25, 0.0863, 0.7234]], "relaxed_in": "r²SCAN", "starting_structure": "a calculated one from the Open Quantum Materials Database"}, "values": {"bulk_modulus_GPa": null, "shear_modulus_GPa": null, "young_modulus_GPa": null, "poisson_ratio": null, "elastically_stable": null, "elastic_constants_GPa": null, "density_g_per_cm3": 6.61}, "ground_state": {"method": "r²SCAN", "program": "dft", "energy_above_hull_meV_per_atom": 3, "magnetic_order": "none"}, "notes_on_the_results": {"notes": ["A strain of about 1% moves atoms by up to 0.35 Å, too far for the stresses to be taken as linear in it, so there are no reliable elastic constants. The crystal is very soft along that motion, or unstable. Atoms of the site Ag1, counting that element's sites in the structure's order, move furthest, one of them roughly along a, under the strain ε₂ = −1%, ε₅ = +1.5% (x along a and y in the plane of a and b).", "A linear fit to the stresses all the same gives, in GPa, C₁₁ = 83.8, C₁₂ = 38.4, C₁₃ = 45.8, C₂₂ = 49.3, C₂₃ = 54.3, C₃₃ = 85.7, C₄₄ = 11.3, C₅₅ = 3.4, C₆₆ = −2.9 (atoms relaxed under strains of about 1%, x along a and y in the plane of a and b). By those the crystal would be mechanically unstable, but such a fit can't show that it is. These numbers may be far off, and don't count as results."]}, "run_times": {"this_property": ["r²SCAN relaxation in a fixed cell for the elastic constants, 6 runs (12 atoms, 252 k-points): from 45 s (8 steps) to 56 s (11 steps) on 16 vCPUs (Intel Xeon), summing to 5.1 min."]}}